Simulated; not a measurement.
{"formula": "Rb3Co2PaO6", "space_group": "C2/m", "property": "band gap", "method": {"name": "HSE06, without phonons or spin–orbit coupling, but for the values that name the coupling", "program": "dft", "known_error": "In our tests on 44 magnetic insulators of 3d metals, HSE06 missed the measured gap, mostly an edge of absorption, by 0.7 eV on average, and was usually too wide."}, "notes": ["The least direct gap is taken within one spin.", "Excitations within a partly filled d shell can absorb light far below this gap.", "That is with the moments along c, and is only an estimate, since a magnet's band edges may be other states in the two methods.", "Coordinates of k are in the reciprocal axes of the conventional cell.", "The remaining notes are on the crystal's structure and ground state.", "Few compounds of Pa have been made, so a missing competing phase is likelier than usual.", "r²SCAN+U can choose the wrong magnetic order, or give one to a crystal that really has none."], "caution": "The crystal's structure or ground state is in some doubt; see the notes after the results.", "structure": {"cell": {"a": 5.702, "b": 9.924, "c": 6.705, "beta": 106.24}, "sites": [["Rb", "2a", 0, 0, 0], ["Rb", "4g", 0, 0.3266, 0], ["Co", "4h", 0, 0.1668, 0.5], ["Pa", "2d", 0, 0.5, 0.5], ["O", "4i", 0.2278, 0, 0.6762], ["O", "8j", 0.225, 0.3343, 0.6733]], "relaxed_in": "r²SCAN+U (U = 2.3 eV on Co)", "starting_structure": "a calculated one from the Alexandria database"}, "values": {"band_gap_eV": 3.94, "gap_type": "indirect", "valence_top_at": "Γ", "conduction_bottom_at": "zone-boundary point k = (0.5, 0.5, −0.5)", "least_direct_gap_eV": 3.98, "least_direct_gap_at": "Γ", "band_gap_with_spin_orbit_eV": 3.84, "sizes_of_the_largest_moments_within_atomic_spheres_μB": {"Co": 2.66}}, "ground_state": {"method": "r²SCAN+U", "program": "dft", "energy_above_hull_meV_per_atom": 101, "band_gap_eV": 2.92, "band_gap_with_spin_orbit_eV": 2.82, "magnetic_order": "ferromagnetic", "kind_of_order_is_decided_in_this_method": false}, "notes_on_the_results": {"notes": ["Both edges belong to the minority spin.", "The gap with spin–orbit coupling is HSE06's, less the 0.10 eV that the coupling takes from the gap in r²SCAN+U on this structure.", "The remaining notes are on the crystal's structure and ground state.", "The magnetic order is undecided, since the lowest states are too close to rank with confidence."]}, "run_times": {"this_property": ["HSE06 single point with band energies (12 atoms, 45 k-points, bands at 7 k-points, spin-polarised): 2.5 min on 16 vCPUs (Intel Xeon)."]}}